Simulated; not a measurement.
{"formula": "MnPd4Sn", "space_group": "C2/m", "property": "magnetic ground state among collinear orders", "method": {"name": "r²SCAN", "program": "dft", "known_error": "On metals of V to Ni other than oxides and halides in our tests, it told rightly whether a magnet has a net moment or is an antiferromagnet in 82 of 96, made strong magnets' net moments 14% too large on average, and gave moments to 13 of 22 that have no magnetic order. Its competing phases and elements may have used any of our builds. Put on one zero, their energies agreed within 0.13 meV per atom in nine of ten, but about one magnetic run in fifty ended in another state."}, "notes": ["The moments are spins alone, and a site's is that within a sphere whose radius is about 0.4 of its atom's shortest bond.", "A label such as Pd1 counts that element's sites, in the structure's order.", "The values with spin–orbit coupling rest on a further run, with no atom moved and the spins started along c. All the others leave it out.", "Plain r²SCAN's moments in the antiferromagnetic metals that we tested were about right where the measured ones are large, but 1 to 2 μB too high where those are about 2 μB or less. Plain r²SCAN also gives moments, small or large, to many metals that have no magnetic order."], "caution": "Some of these results are doubtful; see the notes after them.", "structure": {"cell": {"a": 4.704, "b": 8.752, "c": 4.705, "beta": 102.97}, "sites": [["Mn", "2a", 0, 0, 0], ["Pd", "4g", 0, 0.3377, 0], ["Pd", "4h", 0, 0.1607, 0.5], ["Sn", "2d", 0, 0.5, 0.5]], "relaxed_in": "r²SCAN", "starting_structure": "a calculated one from the Alexandria database"}, "values": {"magnetic_order": "antiferromagnetic", "kind_of_order_is_decided_in_this_method": true, "net_moment_μB_per_formula_unit": 0.0, "site_moments_μB": {"Mn": [4.17, -4.17], "Pd1": [0.03, -0.03]}, "with_spin_orbit": {"sizes_of_spin_moments_μB": {"Mn": 4.17}}, "without_it_on_the_same_k_points": {"sizes_of_spin_moments_μB": {"Mn": 4.17}}, "list_of_orders": [{"order": "the ground state's order (spins opposed in all of the Mn–Mn pairs at 4.68 Å, half at 5.00 Å and half at 6.49 Å)", "energy_meV_per_magnetic_atom": -32}, {"order": "spins opposed in half of the Mn–Mn pairs at 4.68 Å, half at 5.00 Å and half at 6.49 Å", "energy_meV_per_magnetic_atom": -21}, {"order": "spins opposed in none of the Mn–Mn pairs at 4.68 Å, all at 5.00 Å and all at 6.49 Å", "energy_meV_per_magnetic_atom": -10.5}, {"order": "spins opposed in 3/4 of the Mn–Mn pairs at 4.68 Å, half at 5.00 Å and none at 6.49 Å", "energy_meV_per_magnetic_atom": -8.1}, {"order": "parallel spins", "energy_meV_per_magnetic_atom": 0}]}, "ground_state": {"method": "r²SCAN", "program": "dft", "energy_above_hull_meV_per_atom": 50}, "notes_on_the_results": {"notes": ["By their coarse meshes of k-points, the list's energies can be several meV off.", "Spins are opposed in all of the Mn–Mn pairs at 4.70 Å and in half at 4.97 Å. The spins form alternating (1 1 −1) layers, 3.4 Å apart.", "This is the lowest state found from eight collinear starts. The list's distances and energies, per Mn, are from rougher runs with fewer k-points, on the structure relaxed from parallel spins. With the two compared states relaxed and with the full k-points, this state lies 24 meV per Mn below parallel spins. The list leaves out further states, from −6.4 up.", "In its magnetic order, a distortion strains the crystal by up to 0.5%, which is averaged out in the structure that is given."]}}